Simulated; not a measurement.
{"formula": "Rb3Ac2UTe6", "space_group": "C2/m", "property": "band gap", "method": {"name": "HSE06, without phonons or spin–orbit coupling", "program": "dft", "known_error": "We have no test on such magnets, and in our tests on four magnetic dioxides of actinides HSE06 missed the measured gap by 0.3 eV on average."}, "notes": ["The least direct gap is taken within one spin.", "HSE06's band edges were sought on its k-mesh, at points where the ground state's bands lie at or near their edges, and where its own levels pointed to a narrower gap. So a place that symmetry doesn't fix is usually taken from those bands, and is only rough.", "Spin–orbit coupling, which is left out, splits a partly filled f shell, and may change this gap markedly.", "Coordinates of k are in the reciprocal axes of the conventional cell.", "The remaining notes are on the crystal's structure and ground state.", "A partly filled 5f shell has several states in r²SCAN, and a calculation can end in one that is up to 0.1 eV per atom above the lowest, with another gap and another ranking of the magnetic orders.", "The ground state's moments on uranium are the spins alone, without the orbital moments that spin–orbit coupling brings. The real moments on uranium, and their order, may be quite different, or they may vanish.", "r²SCAN+rVV10 can choose the wrong magnetic order, or give one to a crystal that really has none."], "caution": "The crystal's structure or ground state is in some doubt; see the notes after the results.", "values": {"band_gap_eV": 1.6, "gap_type": "indirect, but nearly direct", "valence_top_at": "near k = (0.67, 0, −0.53)", "conduction_bottom_at": "zone-boundary point k = (0, 1, 0)", "least_direct_gap_eV": 1.63, "least_direct_gap_at": "zone-boundary point k = (0.5, 0.5, −0.5)", "band_gap_with_spin_orbit_eV": null}, "structure": {"cell": {"a": 8.276, "b": 14.336, "c": 8.879, "beta": 108.13}, "sites": [["Rb", "2a", 0, 0, 0], ["Rb", "4g", 0, 0.3305, 0], ["Ac", "4h", 0, 0.1663, 0.5], ["U", "2d", 0, 0.5, 0.5], ["Te", "4i", 0.2492, 0, 0.7144], ["Te", "8j", 0.2324, 0.3386, 0.7134]], "relaxed_in": "r²SCAN+rVV10", "starting_structure": "a calculated one from the Alexandria database"}, "ground_state": {"method": "r²SCAN+rVV10", "program": "dft", "energy_above_hull_meV_per_atom": 4, "band_gap_eV": 0.64, "band_gap_with_spin_orbit_eV": 0.45, "magnetic_order": "ferromagnetic", "kind_of_order_is_decided_in_this_method": false}, "notes_on_the_results": {"notes": ["Both edges belong to the majority spin.", "HSE06 with spin–orbit coupling isn't set up here for magnets. The change that the coupling makes in r²SCAN+rVV10 would leave a gap of 1.41 eV, but what it does to this partly filled shell there needn't hold in HSE06.", "The remaining notes are on the crystal's structure and ground state.", "The magnetic order is undecided, since the lowest states are too close to rank with confidence. The spins lie 8.3 Å or more apart and hardly couple, so they would be paramagnetic at all but the lowest temperatures.", "The gap depends on the order: in r²SCAN+rVV10 and on the same k-points, another state, with opposed spins and no net moment, has a gap that is 0.09 eV wider.", "A run with spin–orbit coupling can settle in several states, so it was started both afresh and from the saved density of a run without the coupling. The start from the density gives the values with the coupling, since it ended 27 meV per uranium atom below the fresh start, which had a gap of 0.50 eV. These starts can't rule out a still lower state. Each run that read the density was on the DFT code, and its time includes a repeat of the run that saved it."]}, "run_times": {"this_property": ["HSE06 single point with band energies, 2 runs (12 atoms, 12 k-points, bands at 4 k-points, spin-polarised): 7.3 to 7.5 min each on 32 vCPUs (Intel Xeon).", "PBEsol+U single point, 2 runs (12 atoms, 6 k-points, spin-polarised): 18 s to 3.8 min each on 4 vCPUs (Intel Xeon).", "PBEsol+U search for the lowest filling of the orbitals (12 atoms, 6 k-points, spin-polarised, light settings): 2.3 min on 4 vCPUs (Intel Xeon).", "Together these used 8.3 vCPU-hours."]}}